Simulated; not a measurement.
{"formula": "RbV2MoO8", "space_group": "P-1", "property": "magnetic ordering temperature, exchange couplings and magnons", "method": {"name": "r²SCAN+U (U = 1 eV on V and 2.7 eV on Mo) fit to collinear orders' energies, with a classical Monte Carlo", "program": "The DFT code and UppASD 6.0.2", "known_error": "On oxides and fluorides with a U it was mostly too low, and came within a quarter of the measured ordering temperature for 7 of 9 in our first test but only 1 of 11 in a second, where it gave 0.1 to 2 times the measured one, and it was far too high for a ferromagnetic iodide."}, "notes": ["The couplings are from the energies of collinear orders, with the relaxed crystal held. 15 runs were made, in cells of up to 48 atoms. The k-meshes have 12 to 36 points.", "The Curie–Weiss temperature is much rougher than an ordering temperature, and can have the wrong sign where couplings compete.", "A coupling's neighbours are the number of such pairs that an atom of its first site has, on average.", "With the same couplings, quantum spins S would have mean-field and Curie–Weiss temperatures (S + 1)/S times as large as these classical ones.", "With a U the couplings and magnons may still be too strong. Classical spins order too low, which can hide that in the temperature.", "The remaining notes are on the crystal's structure and ground state.", "The gap in r²SCAN+U may be too narrow, but a U on Mo or W can also open a gap in a crystal that is really a metal.", "r²SCAN+U can choose the wrong magnetic order, or give one to a crystal that really has none.", "A U can give moments to a compound with one d electron that really has none, as it does the metal SrVO₃, and VO₂, whose ions really pair.", "With a U, an order of the d orbitals can distort a crystal far more than it really does."], "caution": "Some of these results are doubtful; see the notes after them.", "values": {"neel_temperature_K": 20, "mean_field_temperature_K": 50, "curie_weiss_temperature_K": -5.8, "model_keeps_the_order": true, "magnon_bandwidth_meV": 37, "fastest_magnon_speed_km_per_s": 14, "mean_spins_with_what_they_induce_μB": {"Mo": 1.0}, "chief_couplings": [{"pair": "Mo–Mo", "distance_Å": 5.35, "neighbours": 2, "spins": "opposed", "J_meV": 0.24}, {"pair": "Mo–Mo", "distance_Å": 5.36, "neighbours": 2, "spins": "opposed", "J_meV": -3.85}, {"pair": "Mo–Mo", "distance_Å": 5.61, "neighbours": 2, "spins": "parallel", "J_meV": 2.86}]}, "structure": {"cell": {"a": 5.348, "b": 5.364, "c": 8.011, "alpha": 86.96, "beta": 87.76, "gamma": 63.2}, "sites": [["Rb", "1a", 0, 0, 0], ["V", "2i", 0.3608, 0.3657, 0.2974], ["Mo", "1b", 0, 0, 0.5], ["O", "2i", 0.2049, 0.2163, 0.4314], ["O", "2i", 0.2204, 0.721, 0.3321], ["O", "2i", 0.2685, 0.8015, 0.6655], ["O", "2i", 0.3098, 0.3284, 0.105]], "relaxed_in": "r²SCAN+U (U = 1 eV on V and 2.7 eV on Mo)", "starting_structure": "a calculated one from the Alexandria database"}, "ground_state": {"method": "r²SCAN+U", "program": "dft", "energy_above_hull_meV_per_atom": 25, "magnetic_order": "antiferromagnetic"}, "notes_on_the_results": {"notes": ["They are fitted to E = −Σ J e·e over pairs of unit vectors, so a positive J favours parallel spins. There are 6 couplings, out to 9.4 Å, which take in those of longer bonds. Of the couplings, 3 are too small to tell from none, and taken as none. The fit misses the energies by 0.05 meV per spin, where those energies span 13 meV per spin.", "All of one atom's couplings add up to: Mo +12.9 meV. In such a sum each counts as positive where it favours this order. In the model, parallel spins lie 7.2 meV per spin above this order, with the structure held.", "In the model this order is stable against every small turn, so no spiral, canting or other order lies lower.", "In one direction its order has next to no stiffness, since its layers or chains are hardly coupled or since couplings cancel, and a lone layer or chain of such spins never quite orders. So the Monte Carlo's figure is only an estimate: the temperature at which the order spreads across the finite sample that was simulated, or across one of its layers. Whether and where the real crystal orders would depend on its anisotropy and on quantum fluctuations, which are left out.", "The magnons are from linear spin-wave theory without anisotropy. The long waves' speed in the slowest direction couldn't be settled.", "The remaining notes are on the crystal's structure and ground state.", "The crystal's relaxation began in space group P-3m1 with 12 atoms in the primitive cell, and didn't keep that symmetry."]}, "run_times": {"this_property": ["r²SCAN+U single point, 15 runs (spin-polarised): from 10 s (24 atoms, 36 k-points) to 58 s (48 atoms, 18 k-points) on 16 vCPUs, summing to 7.4 min.", "UppASD, classical Heisenberg Monte Carlo temperature scan with the model's ground state and spin waves (2 spins and 6 couplings per cell, supercells of some thousands of spins): 27 s on 16 vCPUs (AMD EPYC).", "Together these used 2.1 vCPU-hours."]}}